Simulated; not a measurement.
{"formula": "Cs2PbBr2F2", "space_group": "I4/mmm", "property": "electric field gradients and quadrupole couplings", "method": {"name": "r²SCAN+rVV10", "program": "dft", "known_error": "In our tests on 74 crystals, 83 quadrupole couplings of various elements lay typically 10% from the measured ones, and within 25% four times in five, though small ones can be far off."}, "notes": ["The gradients are for atoms at rest. Vzz is the tensor's principal value of largest size. A coupling is the size of eQVzz/h, for the isotope's tabulated quadrupole moment Q (Stone, IAEA, INDC(NDS)-0833, 2021).", "Spin–orbit coupling is left out, which can move the gradients at and beside Pb. In our tests it moved some heavy elements' by next to nothing, and Bi's in Bi₂Se₃ by over half.", "We haven't compared a gradient at Pb with measurement, so the known error doesn't cover it.", "The remaining notes are on the crystal's structure and ground state.", "Without spin–orbit coupling, the gap in r²SCAN+rVV10 of a halide of Tl or Pb is typically about 10% too narrow.", "With spin–orbit coupling a gap in r²SCAN+rVV10 is usually too narrow, so it needn't be nearer the real one than the gap without."], "structure": {"cell": {"a": 4.929, "c": 17.57}, "sites": [["Cs", "4e", 0, 0, 0.3763], ["Pb", "2a", 0, 0, 0], ["Br", "4e", 0, 0, 0.1718], ["F", "4c", 0, 0.5, 0]], "relaxed_in": "r²SCAN+rVV10", "starting_structure": "a calculated one from the Alexandria database"}, "values": {"sites": {"Cs": {"Vzz_1e21_V_per_m2": 2.32, "asymmetry": 0.0, "isotope": "133Cs", "quadrupole_coupling_size_MHz": 0.192, "highest_NQR_line_MHz": 0.041}, "Pb": {"Vzz_1e21_V_per_m2": -15.5, "asymmetry": 0.0}, "Br": {"Vzz_1e21_V_per_m2": 9.97, "asymmetry": 0.0, "Vzz_axis": "along c (towards a neighbouring Pb)", "isotope": "79Br", "quadrupole_coupling_size_MHz": 74.4, "highest_NQR_line_MHz": 37.2}, "F": {"Vzz_1e21_V_per_m2": 5.13, "asymmetry": 0.18}}}, "ground_state": {"method": "r²SCAN+rVV10", "program": "dft", "energy_above_hull_meV_per_atom": 40, "magnetic_order": "none"}, "notes_on_the_results": {"notes": ["By Löwdin's projections, Br's p orbital along the axis of Vzz holds 1.73 electrons, and the two across it 1.82 each on average. These counts move charge from anions to cations, so they compare only between sites with like neighbours, and to about 0.03 electron. In our tests an imbalance of under 0.2 electron followed the gradient poorly."]}, "run_times": {"this_property": ["r²SCAN+rVV10 single point with electric field gradients (7 atoms, 243 k-points): 13 s on 4 vCPUs (Intel Xeon).", "r²SCAN+rVV10 single point (7 atoms, 243 k-points): 11 s on 4 vCPUs (Intel Xeon).", "Together these used 96 vCPU-seconds."]}}